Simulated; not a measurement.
{"formula": "SrCa2CuF8", "space_group": "P-1", "property": "phonon spectrum", "method": {"name": "harmonic phonons by finite displacements in r²SCAN", "program": "The DFT code for the forces and phonopy 4.13 for the interpolation, with our own scripts for the force constants and sums", "known_error": "In our tests of r²SCAN on magnetic insulators, mostly with a U, the highest optical frequency at Γ, without any longitudinal shift, was typically 1% from the measured one and at worst 35% (17 crystals), and the entropy, which lacks the spins' part, up to 22% too low (4)."}, "notes": ["The force constants are from frozen waves at 8 distinct wavevectors, on a superlattice that is at least 7 Å across.", "The LO–TO splitting is from Born charges and ε∞ found by perturbation theory with PBEsol+U, on the crystal as relaxed in PBEsol+U, with a U of 7 eV on Cu, so the longitudinal modes and the highest frequency are less sure than the rest.", "The optical frequencies at Γ are without the shift of the longitudinal modes.", "On a superlattice under 10 Å across the displacements may be off by 5% or more, since it has few of the long waves on which they rest.", "The sums over the modes are given whether or not the crystal survives to each temperature, and leave out anharmonicity, thermal expansion and the spins' part.", "An instability between the calculated wavevectors could be missed, as could a weak one to a uniform strain.", "The Debye temperature is that of a Debye spectrum with the same mean frequency, and can lie far from the usual one, which rests on the sound waves.", "The dispersion's lines are in the reciprocal axes of the conventional cell, and run from Γ up to the wave that doubles the primitive cell. A point with * is interpolated, which is least sure for the lowest branches, and can make a real mode imaginary. At ζ = 0 the longitudinal modes have their shift for that direction. On a superlattice under 10 Å across, a low mode with * can be off by half or more, as one was in our test of HfVGe.", "Wavevectors q are in the reciprocal axes of the conventional cell.", "The remaining notes are on the crystal's structure and ground state.", "r²SCAN can choose the wrong magnetic order, or give one to a crystal that really has none."], "caution": "The crystal's structure or ground state is in some doubt; see the notes after the results.", "values": {"has_imaginary_modes": false, "highest_frequency_cm-1": 552, "optical_frequencies_at_gamma_cm-1": [96, 108, 108, 119, 129, 142, 144, 158, 167, 178, 190, 211, 212, 224, 226, 241, 249, 262, 269, 276, 291, 318, 320, 329, 331, 342, 345, 366, 369, 380, 394, 481, 512], "highest_longitudinal_frequency_at_gamma_cm-1": 552, "frequencies_at_zone_boundary_cm-1": {"q = (0, 0, 1/2)": [53, 61, 68, 72, 89, 99, 127, 130, 136, 147, 166, 174, 184, 200, 208, 217, 219, 234, 243, 250, 254, 280, 286, 296, 311, 327, 332, 337, 352, 368, 368, 382, 394, 403, 483, 546], "q = (1/2, 0, 0)": [53, 68, 79, 100, 113, 114, 129, 135, 152, 158, 170, 173, 183, 186, 211, 225, 226, 234, 255, 259, 275, 277, 291, 292, 300, 308, 318, 331, 334, 359, 376, 395, 407, 426, 476, 505], "q = (1/2, 0, 1/2)": [58, 59, 99, 102, 112, 122, 136, 149, 149, 161, 169, 185, 186, 189, 195, 201, 229, 238, 252, 261, 266, 277, 285, 285, 300, 311, 325, 327, 347, 359, 372, 385, 403, 428, 475, 516], "q = (0, 1/2, 0)": [59, 66, 87, 90, 102, 105, 114, 124, 134, 143, 162, 176, 203, 211, 214, 227, 230, 238, 245, 260, 274, 277, 281, 290, 299, 311, 320, 332, 342, 363, 367, 373, 422, 425, 479, 522], "q = (1/2, 1/2, 0)": [61, 79, 94, 101, 108, 117, 121, 129, 146, 169, 176, 194, 202, 211, 220, 231, 231, 248, 252, 271, 274, 292, 294, 294, 305, 311, 323, 326, 335, 339, 366, 378, 393, 393, 474, 506], "q = (1/2, 1/2, 1/2)": [63, 75, 93, 98, 120, 136, 136, 148, 155, 162, 180, 185, 193, 204, 217, 229, 230, 242, 245, 265, 279, 284, 292, 301, 305, 311, 317, 325, 329, 354, 360, 378, 395, 395, 473, 511], "q = (0, 1/2, 1/2)": [76, 86, 90, 96, 103, 110, 115, 121, 131, 141, 152, 190, 204, 208, 214, 224, 235, 238, 242, 251, 274, 276, 280, 289, 302, 310, 321, 332, 348, 366, 367, 382, 391, 427, 480, 524]}, "dispersion_cm-1": {"(ζ, 0, 0)": {"ζ = 0": [0, 0, 0, 97, 108, 110, 122, 129, 143, 144, 160, 177, 178, 190, 212, 213, 226, 232, 241, 249, 262, 269, 276, 299, 318, 328, 329, 339, 345, 351, 369, 378, 394, 480, 481, 512], "ζ = 1/4*": [48, 61, 70, 98, 105, 118, 126, 129, 146, 158, 165, 180, 193, 194, 205, 209, 211, 239, 247, 254, 265, 276, 281, 300, 303, 313, 319, 331, 334, 360, 374, 391, 398, 462, 479, 509], "ζ = 1/2": [53, 68, 79, 100, 113, 114, 129, 135, 152, 158, 170, 173, 183, 186, 211, 225, 226, 234, 255, 259, 275, 277, 291, 292, 300, 308, 318, 331, 334, 359, 376, 395, 407, 426, 476, 505]}, "(0, ζ, 0)": {"ζ = 0": [0, 0, 0, 98, 108, 108, 124, 129, 143, 144, 158, 168, 178, 192, 212, 212, 226, 228, 241, 262, 267, 276, 290, 301, 318, 321, 329, 341, 345, 366, 368, 369, 394, 442, 481, 526], "ζ = 1/4*": [37, 40, 79, 97, 106, 108, 118, 129, 132, 138, 153, 178, 188, 199, 208, 226, 231, 238, 245, 255, 271, 274, 286, 296, 309, 315, 325, 335, 345, 366, 366, 371, 407, 437, 480, 524], "ζ = 1/2": [59, 66, 87, 90, 102, 105, 114, 124, 134, 143, 162, 176, 203, 211, 214, 227, 230, 238, 245, 260, 274, 277, 281, 290, 299, 311, 320, 332, 342, 363, 367, 373, 422, 425, 479, 522]}, "(0, 0, ζ)": {"ζ = 0": [0, 0, 0, 99, 108, 108, 124, 129, 142, 144, 159, 167, 178, 200, 212, 220, 226, 231, 241, 257, 262, 271, 276, 313, 318, 329, 331, 338, 345, 366, 369, 379, 394, 401, 481, 546], "ζ = 1/4*": [29, 34, 53, 90, 93, 113, 116, 132, 139, 150, 165, 169, 181, 197, 214, 216, 226, 231, 240, 253, 259, 277, 279, 307, 312, 328, 332, 338, 349, 367, 368, 380, 394, 402, 482, 546], "ζ = 1/2": [53, 61, 68, 72, 89, 99, 127, 130, 136, 147, 166, 174, 184, 200, 208, 217, 219, 234, 243, 250, 254, 280, 286, 296, 311, 327, 332, 337, 352, 368, 368, 382, 394, 403, 483, 546]}}, "density_of_states": {"bin_width_cm-1": 40, "percent_of_modes": [0, 5, 11, 10, 10, 12, 11, 12, 9, 8, 3, 2, 3, 1]}, "mean_frequency_cm-1": 247, "mean_frequency_by_element_cm-1": {"Sr": 156, "Ca": 220, "Cu": 202, "F": 271}, "debye_temperature_of_the_mean_frequency_K": 474, "widest_gap_cm-1": 21, "branch_groups": [{"branches": 35, "range_cm-1": [0, 484], "kinetic_energy_percent": {"F": 67, "Ca": 17}}, {"branches": 1, "range_cm-1": [505, 552], "kinetic_energy_percent": {"F": 68, "Cu": 30}}], "zero_point_energy_meV_per_atom": 45.9, "vibrational_free_energy_meV_per_atom": {"50 K": 46, "100 K": 43, "200 K": 31, "298 K": 9, "600 K": -99, "1000 K": -300}, "vibrational_entropy_J_per_K_mol_atoms": {"50 K": 1.9, "100 K": 6.9, "200 K": 17.4, "298 K": 25.6, "600 K": 41.8, "1000 K": 54.2}, "isochoric_heat_capacity_J_per_K_mol_atoms": {"50 K": 4.1, "100 K": 11.0, "200 K": 18.9, "298 K": 21.8, "600 K": 24.1, "1000 K": 24.6}, "isochoric_specific_heat_at_298_K_J_per_g_K": 0.683, "mean_on_site_force_constant_N_per_m": {"Sr": 159, "Ca": 134, "Cu": 235, "F": 96}, "rms_displacement_along_one_axis_at_298_K_Å": {"Sr": 0.088, "Ca": 0.093, "Cu": 0.107, "F": 0.119}, "rms_displacement_along_one_axis_at_0_K_Å": {"Sr": 0.04, "Ca": 0.049, "Cu": 0.047, "F": 0.065}, "rms_displacement_by_axis_at_298_K_Å": {"Sr": {"a": 0.086, "b": 0.088, "c": 0.092}, "Ca": {"a": 0.091, "b": 0.096, "c": 0.09}, "Cu": {"a": 0.125, "b": 0.104, "c": 0.094}, "F": {"a": 0.126, "b": 0.116, "c": 0.116}}}, "structure": {"cell": {"a": 3.951, "b": 5.484, "c": 7.743, "alpha": 84.61, "beta": 88.91, "gamma": 85.35}, "sites": [["Sr", "1a", 0, 0, 0], ["Ca", "2i", 0.489, 0.4789, 0.2587], ["Cu", "1b", 0, 0, 0.5], ["F", "2i", 0.033, 0.3254, 0.7625], ["F", "2i", 0.0556, 0.1805, 0.2841], ["F", "2i", 0.3959, 0.7649, 0.4794], ["F", "2i", 0.506, 0.7377, 0.9827]], "relaxed_in": "r²SCAN", "starting_structure": "a calculated one from the Alexandria database"}, "ground_state": {"method": "r²SCAN", "program": "dft", "energy_above_hull_meV_per_atom": 57, "magnetic_order": "ferromagnetic", "kind_of_order_is_decided_in_this_method": false}, "notes_on_the_results": {"notes": ["The zone's boundary is listed only where a wave doubles the cell. The softest mode there has 41% of its kinetic energy on Sr, 37% on F and 22% on Ca, and moves the atoms mostly along b.", "The forces are those of its calculated ferromagnetic order at 0 K.", "The remaining notes are on the crystal's structure and ground state.", "The magnetic order is undecided, since the lowest states are too close to rank with confidence.", "Without a U, the gap in r²SCAN of a compound with moments on an open d shell can be several times too narrow."]}, "run_times": {"this_property": ["r²SCAN single point, 178 runs (spin-polarised): from 12 s (12 atoms, 160 k-points) to 52 s (24 atoms, 80 k-points) on 16 vCPUs (AMD EPYC), summing to 87 min.", "PBEsol+U single point, 4 runs (12 atoms, spin-polarised): from 9 s (32 k-points, light settings) to 17 s (60 k-points) on 4 vCPUs (AMD EPYC), summing to 46 s.", "PBEsol+U single point (12 atoms, 240 k-points, spin-polarised): 12 s on 16 vCPUs (AMD EPYC).", "PBEsol+U search for the lowest filling of the orbitals, 2 runs (12 atoms, 18 k-points, spin-polarised, light settings): 8 s each on 4 vCPUs (AMD EPYC).", "PBEsol+U relaxation (12 atoms, 60 k-points, spin-polarised, 5 steps): 11 s on 16 vCPUs (AMD EPYC).", "PBEsol+U single point with band energies, 2 runs (12 atoms, 240 k-points, spin-polarised): 16 s (bands at 53 k-points) and 22 s (bands at 216 k-points) on 16 vCPUs (AMD EPYC).", "PBEsol+U DFPT permittivity and Born charges with their ground state (12 atoms, 60 k-points, further k-points of its own for the field's response, spin-polarised): 24 s on 16 vCPUs (AMD EPYC).", "phonopy, phonon spectrum and thermal properties from given force constants (12 atoms): 5 s on 4 vCPUs (AMD EPYC).", "phonopy, phonon density of states from given force constants (12 atoms): 4 s on 4 vCPUs (AMD EPYC).", "phonopy, phonon dispersion from given force constants (12 atoms): 2 s on 4 vCPUs (AMD EPYC).", "Together these used 24 vCPU-hours."]}}